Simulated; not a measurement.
{"formula": "Fe3NiP8", "space_group": "P2/m", "property": "Bader charges", "method": {"name": "r²SCAN, with Bader's analysis of the density", "program": "our DFT code", "known_error": "In our tests on over 100 crystals, our DFT code's and VASP's mean charges of an element differed by 0.01 e in the median, and by about 0.3 e at most, in perchlorates, where our DFT code's match a calculation with all the electrons."}, "notes": ["Sites are numbered by element in the order of the structure's list, and are given only where an element's atoms differ by 0.05 e or more.", "A Bader charge is not an oxidation state: in a salt it's usually smaller, and in an alloy it also counts how the atoms share the space.", "Our own script averages the atoms' charges, and gives any maximum of the density on a bond between two like atoms of a non-metal or metalloid to those atoms.", "Electrons between the atoms, as in an electride, count as an atom's unless the density has a maximum there.", "The remaining notes are on the crystal's structure and ground state.", "r²SCAN puts the magnetic metals Cr, Fe and Co too low in energy beside many of their compounds, so one that has been made can seem unstable, most of all where that element is among its competing phases.", "r²SCAN can give a metal moments that are too large, or that the real one lacks, and can choose the wrong order."], "caution": "The crystal's structure or ground state is in some doubt; see the notes after the results.", "structure": {"cell": {"a": 4.892, "b": 2.81, "c": 11.228, "beta": 89.96}, "sites": [["Fe", "1a", 0, 0, 0], ["Fe", "2n", 0.5, 0.5, 0.7488], ["Ni", "1c", 0, 0, 0.5], ["P", "2m", 0.1743, 0, 0.6894], ["P", "2m", 0.1767, 0, 0.1842], ["P", "2n", 0.327, 0.5, 0.9346], ["P", "2n", 0.3322, 0.5, 0.4331]], "relaxed_in": "r²SCAN", "starting_structure": "a guess, made by putting other elements into another crystal's structure, and relaxing or resizing it with learned potentials"}, "values": {"mean_charges_e": {"Fe": 0.37, "Ni": 0.21, "P": -0.17}, "charges_of_unlike_sites_e": {"P1": -0.18, "P2": -0.17, "P3": -0.19, "P4": -0.12}, "mean_basin_volumes_Å3": {"Fe": 9.5, "Ni": 10.0, "P": 14.5}}, "ground_state": {"method": "r²SCAN", "program": "our DFT code", "energy_above_hull_meV_per_atom": 16, "magnetic_order": "antiferromagnetic", "kind_of_order_is_decided_in_this_method": false}, "notes_on_the_results": {"notes": ["The remaining notes are on the crystal's structure and ground state.", "The magnetic order is undecided, since the lowest states are too close to rank with confidence."]}, "run_times": {"this_property": ["Our DFT code, r²SCAN single point with Bader charges (12 atoms, 546 k-points, spin-polarised): 75 s on 16 vCPUs (AMD EPYC)."]}}